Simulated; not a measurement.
{"formula": "Zr0.75Y0.25B12", "space_group": "Fm-3m", "property": "random alloy", "of": {"alloy": "Zr1-xYxB12", "x": 0.25}, "method": {"name": "r²SCAN on a special quasirandom cell of 104 atoms, at 0 K and without the entropy of mixing", "program": "The DFT code, and icet 4.0 for the arrangement", "known_error": "We have no test on such alloys, and in our tests on eight alloys of two metals, the mixing energy missed the measured or fitted one by 17 meV per atom on average, and by 48 in Cu–Au."}, "notes": ["In our tests two codes' mixing energies differed by up to 1.3 meV per atom, which here would be 0.09 eV in the interaction parameter.", "Neither end member was found to have moments, and the cell was calculated without spin.", "The cell holds only 2 Y atoms, so it is a rough stand-in for a random alloy.", "The distances are means over each shared site's 24 nearest atoms.", "The formation energy is relative to hcp Y (ferromagnetic in r²SCAN, unlike the real metal; the moments lower that metal by about 40 meV per Y atom), ω-Zr (lower in r²SCAN than its usual form) and α-rhombohedral B."], "structure": {"cell": {"a": 7.416}, "sites": [[{"Zr": 0.75, "Y": 0.25}, "4a", 0, 0, 0], ["B", "48i", 0.5, 0.1695, 0.1695]], "relaxed_in": "r²SCAN", "starting_structure": "one between the relaxed ZrB12 and YB12, both begun in the structure of ZrB12, which is a measured one from the Crystallography Open Database"}, "values": {"mixing_energy_meV_per_atom": -0.2, "interaction_parameter_eV_per_shared_site": -0.014, "formation_energy_eV_per_atom": -0.237, "density_g_per_cm3": 3.59, "volume_Å3_per_atom": 7.84, "volume_above_vegards_law_percent": 0.0, "mean_nearest_neighbour_distances_Å": {"Zr–B": 2.75, "Y–B": 2.77}}, "ground_state": {"method": "r²SCAN", "program": "dft", "energy_above_hull_meV_per_atom": 13}, "notes_on_the_results": {"notes": ["Among measured and predicted phases the hull is of B, YB12 (Fm-3m) and ZrB2 (P6/mmm), and lies 13 meV per atom below the end members in this structure, from which the mixing energy is taken.", "The mixing energy takes the end members on the cell's own k-points, and would be 0.9 meV per atom with them on their usual meshes. In our tests on small cells of metals, the k-points left errors of up to 4 meV per atom in the mixing energy.", "The structure is the supercell's average, in ZrB12's symmetry, and the atoms lie up to 0.02 Å from its sites. A learned potential took the relaxation's first steps, and DFT finished it."]}, "run_times": {"this_property": ["r²SCAN single point, 4 runs (13 atoms): from 4 s (7×7×7 k-mesh, light settings) to 10 s (1,024 k-points) on 4 vCPUs, summing to 27 s.", "r²SCAN relaxation (13 atoms, 7×7×7 k-mesh, 5 steps): 6 s on 4 vCPUs (AMD EPYC).", "r²SCAN single point with band energies (13 atoms, 432 k-points, bands at 83 k-points): 6 s on 4 vCPUs (AMD EPYC).", "The learned potential PET-MAD, first guess at the structure, which DFT may not use (13 atoms): 10 s on 4 vCPUs (Intel Xeon).", "r²SCAN single point, 6 runs (13 atoms): from 3 s (7×7×7 k-mesh, spin-polarised, light settings) to 10 s (10×10×10 k-mesh) on 4 vCPUs (AMD EPYC), summing to 36 s.", "r²SCAN single point (104 atoms, 5×5×5 k-mesh): 2.7 min on 16 vCPUs (AMD EPYC).", "r²SCAN relaxation (13 atoms, 7×7×7 k-mesh, 5 steps): 5 s on 4 vCPUs (AMD EPYC).", "r²SCAN relaxation (104 atoms, 48 k-points, 4 steps): 60 s on 16 vCPUs (AMD EPYC).", "r²SCAN single point with band energies (13 atoms, 432 k-points, bands at 83 k-points): 9 s on 4 vCPUs (AMD EPYC).", "The learned potential PET-MAD, relaxations of the shaken end members, with the choice of their supercell (104 atoms): 73 s on 4 vCPUs (Intel Xeon).", "icet and the learned potential PET-MAD, search for a special quasirandom structure, and its relaxation to start DFT from (104 atoms): 36 s on 4 vCPUs (Intel Xeon).", "Together these used 73 vCPU-minutes.", "Its runs, timed or not, include those on its pure end members."]}}